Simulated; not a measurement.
{"formula": "La2RuSi3", "space_group": "Fmmm", "property": "relaxed structure and formation energy", "method": {"name": "r²SCAN", "program": "dft", "known_error": "On alloys and other crystals with few anions or none in our tests, it missed measured formation enthalpies by 0.05 eV per atom and volumes by 1.5% on average. Its competing phases and elements may have used any of our builds. Put on one zero, their energies agreed within 0.13 meV per atom in nine of ten, but about one magnetic run in fifty ended in another state."}, "notes": ["A learned potential took the relaxation's first steps, and DFT finished it. No distortion of lower symmetry was looked for, except any that an order of spins or orbitals brings, so the crystal may be unstable against one.", "The hull is built from a list of measured and predicted phases of these elements, in the same method. Most of those were relaxed by a learned potential and then loosely by DFT, which in a few left the potential's cell as it was.", "In our tests the cohesive energies of 22 transition metals missed by 0.4 eV per atom on average, and a compound carries its elements' errors in proportion.", "The states at the Fermi level are averaged over about 0.1 eV.", "A label such as La1 counts that element's sites, in the structure's order.", "The formation energy is relative to double hcp La, hcp Ru and diamond Si.", "Our list of phases has no other structure of this formula, so none was compared."], "structure": {"cell": {"a": 8.357, "b": 8.729, "c": 14.355}, "sites": [["La", "8f", 0.25, 0.25, 0.25], ["La", "8h", 0, 0.2418, 0], ["Ru", "8i", 0, 0, 0.1664], ["Si", "8i", 0, 0, 0.3322], ["Si", "16n", 0.2505, 0, 0.4156]], "relaxed_in": "r²SCAN", "before_relaxation": {"source": "a calculated one from the Alexandria database", "space_group": "Fmmm", "cell": {"a": 8.382, "b": 8.636, "c": 14.394}, "sites": [["La", "8f", 0.25, 0.25, 0.25], ["La", "8h", 0, 0.2419, 0], ["Ru", "8i", 0, 0, 0.1665], ["Si", "8i", 0, 0, 0.3328], ["Si", "16n", 0.2496, 0, 0.4159]]}}, "values": {"formation_energy_eV_per_atom": -0.771, "energy_above_hull_meV_per_atom": 86, "cohesive_energy_eV_per_atom": 5.47, "band_gap_eV": 0.0, "states_at_fermi_level_per_eV_per_atom": 0.71, "unenhanced_sommerfeld_coefficient_mJ_per_K2_per_mol_of_atoms": 1.68, "density_g_per_cm3": 5.88, "volume_Å3_per_atom": 21.82, "magnetic_order": "none", "dimensions_of_bonding": 3, "is_polar": false, "nearest_neighbours_Å": {"Ru–Si": 2.38, "La–Ru": 3.19, "La–Si": 3.2}, "neighbours": {"La1": "8 Si (4 at 3.23 and 4 at 3.24 Å) and 4 Ru at 3.25 Å", "La2": "2 Ru at 3.19 Å and 10 Si (4 at 3.20, 2 at 3.30 and 4 at 3.31 Å)", "Ru": "3 Si (1 at 2.38 and 2 at 2.39 Å) and 6 La (2 at 3.19 and 4 at 3.25 Å)", "Si1": "1 Ru at 2.38 Å, 2 Si at 2.41 Å and 6 La (4 at 3.24 and 2 at 3.30 Å)", "Si2": "1 Ru at 2.39 Å, 2 Si at 2.41 and 2.42 Å and 6 La (2 at 3.20, 2 at 3.23 and 2 at 3.31 Å)"}, "lowest_mixture_of_other_formulas": [{"formula": "LaRuSi2", "space_group": "P2_1/m", "share_of_atoms": 0.667, "formation_energy_eV_per_atom": -0.882, "structure_is_from": "the Materials Project"}, {"formula": "LaSi", "space_group": "Cmcm", "share_of_atoms": 0.333, "formation_energy_eV_per_atom": -0.809, "structure_is_from": "the Materials Project"}], "energy_above_that_mixture_meV_per_atom": 86}, "notes_on_the_results": {"notes": ["No lower state came from starting with parallel or opposed spins."]}, "run_times": {"relaxation_and_ground_state": ["The learned potential PET-MAD, first guess at the structure, which DFT may not use (12 atoms): 13 s on 4 vCPUs (AMD EPYC).", "r²SCAN single point, 7 runs (12 atoms): from 9 s (36 k-points, spin-polarised) to 23 s (147 k-points, spin-polarised, light settings) on 4 vCPUs, summing to 1.7 min.", "r²SCAN single point, 5 runs: from 10 s (12 atoms, 360 k-points) to 13 s (24 atoms, 72 k-points, spin-polarised, light settings) on 16 vCPUs (AMD EPYC), summing to 59 s.", "r²SCAN relaxation (12 atoms, 147 k-points, 5 steps): 11 s on 16 vCPUs (AMD EPYC).", "r²SCAN single point with band energies (12 atoms, 192 k-points, bands at 160 k-points): 17 s on 16 vCPUs (AMD EPYC).", "Together these used 31 vCPU-minutes."]}}